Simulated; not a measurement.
{"formula": "La2CuAlSe5", "space_group": "Cmc2_1", "property": "band gap under pressure", "method": {"name": "r²SCAN, from cells of slightly less and more volume with the shape and atoms relaxed, at 0 K", "program": "dft", "known_error": "In our tests of r²SCAN on nine mostly stiff crystals without moments, the gap's dE/d ln V was on average 1.0 eV from the measured one and its dE/dP 7 meV per GPa, though a soft crystal's error per GPa can be many times that."}, "notes": ["The remaining notes are on the crystal's structure and ground state.", "r²SCAN puts Cu's and Ag's filled d levels too high, so such a compound's gap is typically 0.6 to 1.1 eV too narrow, and can close."], "values": {"gap_slope_with_pressure_meV_per_GPa": -36.6, "gap_slope_with_log_volume_eV": 2.26, "least_direct_gap_slope_with_log_volume_eV": 1.48, "hydrostatic_bulk_modulus_GPa": 61.6}, "structure": {"cell": {"a": 4.162, "b": 18.023, "c": 11.645}, "sites": [["La", "4a", 0, 0.1131, 0], ["La", "4a", 0, 0.1199, 0.3792], ["Cu", "4a", 0, 0.2519, 0.5667], ["Al", "4a", 0, 0.4049, 0.2119], ["Se", "4a", 0, 0.0419, 0.6315], ["Se", "4a", 0, 0.3035, 0.3511], ["Se", "4a", 0, 0.311, 0.0443], ["Se", "4a", 0, 0.3575, 0.686], ["Se", "4a", 0, 0.4917, 0.3885]], "relaxed_in": "r²SCAN", "starting_structure": "a calculated one from the Alexandria database"}, "ground_state": {"method": "r²SCAN", "program": "dft", "energy_above_hull_meV_per_atom": 29, "band_gap_eV": 1.17, "magnetic_order": "none"}, "notes_on_the_results": {"notes": ["With 2% less and more volume (steps of 0.02 in ln V), and the shape and atoms relaxed, the pressure changes by +1.29 and −1.18 GPa, which is a bulk modulus of 61.6 GPa. Each 1% of volume changes a by 0.15%, b by 0.50% and c by 0.35%.", "The r²SCAN gap changes by −47 meV when squeezed and by +44 meV when stretched, so dE/d ln V is 2.26 eV and dE/dP is −36.6 meV per GPa.", "The least direct gap changes by −32 meV when squeezed and by +27 meV when stretched, so its dE/d ln V is 1.48 eV and its dE/dP is −24.1 meV per GPa."]}, "run_times": {"this_property": ["r²SCAN relaxation in a fixed cell, 8 runs (18 atoms, 80 k-points): from 41 s to 88 s (both of those: 5 steps) on 16 vCPUs, summing to 8.3 min.", "r²SCAN single point with band energies, 3 runs (18 atoms, 24 k-points, bands at 54 k-points): 20 to 40 s each on 16 vCPUs (Intel Xeon), summing to 85 s.", "Together these used 2.6 vCPU-hours."]}}